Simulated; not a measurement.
{"formula": "Na2UNpN4", "space_group": "P2/m", "property": "electric field gradients and quadrupole couplings", "method": {"name": "r²SCAN", "program": "dft", "known_error": "In our tests on 74 crystals, none a known magnet or with a U, 83 quadrupole couplings lay typically 10% from the measured ones, but small ones can be far off, and in four salts with nearly degenerate d orbitals Fe's Mössbauer splittings were mostly 1.6 to 3 times too large."}, "notes": ["The gradients are for atoms at rest. Vzz is the tensor's principal value of largest size. A coupling is the size of eQVzz/h, for the isotope's tabulated quadrupole moment Q (Stone, IAEA, INDC(NDS)-0833, 2021). A site's number counts its element's sites in the structure's order.", "Spin–orbit coupling is left out, which can move the gradients at and beside U and Np. In our tests it moved some heavy elements' by next to nothing, and Bi's in Bi₂Se₃ by over half.", "The gradients are those of the magnetic state, whose order, uneven filling of the orbitals or slight distortion can give a site a gradient or an asymmetry that the structure's symmetry forbids. Where it makes a site's atoms differ, the largest is given. An NQR line leaves out the hyperfine field of that order, which would split it.", "The remaining notes are on the crystal's structure and ground state.", "A partly filled 5f shell has several states in r²SCAN, and a calculation can end in one that is up to 0.1 eV per atom above the lowest, with another gap and another ranking of the magnetic orders. In our tests against measurement, r²SCAN bound U₂N₃ too strongly, by 0.12 to 0.15 eV per atom, though it had UN's formation energy right.", "The ground state's moments on uranium and neptunium are the spins alone, without the orbital moments that spin–orbit coupling brings. The real moments on uranium and neptunium, and their order, may be quite different, or they may vanish.", "r²SCAN puts the filled 5f levels of uranium and neptunium too high and the empty ones too low, so the real gap may be much wider than r²SCAN's.", "With spin–orbit coupling a gap in r²SCAN is usually too narrow, so it needn't be nearer the real one than the gap without.", "r²SCAN can choose the wrong magnetic order, or give one to a crystal that really has none."], "values": {"sites": {"Na1": {"Vzz_1e21_V_per_m2": -0.74, "asymmetry": 0.15, "Vzz_axis": "at 41° to its shortest bond (to N)", "isotope": "23Na", "quadrupole_coupling_size_MHz": 1.86, "highest_NQR_line_MHz": 0.933}, "Na2": {"Vzz_1e21_V_per_m2": -0.63, "asymmetry": 0.31, "Vzz_axis": "at 42° to its shortest bond (to N)", "isotope": "23Na", "quadrupole_coupling_size_MHz": 1.59, "highest_NQR_line_MHz": 0.806}, "U": {"Vzz_1e21_V_per_m2": null}, "Np": {"Vzz_1e21_V_per_m2": null}, "N1": {"Vzz_1e21_V_per_m2": 1.43, "asymmetry": 0.22, "isotope": "14N", "quadrupole_coupling_size_MHz": 0.709, "highest_NQR_line_MHz": 0.57}, "N2": {"Vzz_1e21_V_per_m2": 1.74, "asymmetry": 0.27, "isotope": "14N", "quadrupole_coupling_size_MHz": 0.861, "highest_NQR_line_MHz": 0.704}}}, "structure": {"cell": {"a": 5.975, "b": 3.487, "c": 6.119, "beta": 110.55}, "sites": [["Na", "1a", 0, 0, 0], ["Na", "1f", 0, 0.5, 0.5], ["U", "1e", 0.5, 0.5, 0], ["Np", "1g", 0.5, 0, 0.5], ["N", "2m", 0.3136, 0, 0.7825], ["N", "2n", 0.3204, 0.5, 0.264]], "relaxed_in": "r²SCAN", "starting_structure": "a calculated one from the Alexandria database"}, "ground_state": {"method": "r²SCAN", "program": "dft", "energy_above_hull_meV_per_atom": 1, "magnetic_order": "antiferromagnetic"}, "notes_on_the_results": {"notes": ["In 10²¹ V/m², Vzz comes out as +81.6 (asymmetry 0.16) at U and +87.6 (asymmetry 0.15) at Np. That isn't given as a value, since the f shell may be partly filled, and this calculation can't be relied on for which of its orbitals are filled."]}, "run_times": {"this_property": ["r²SCAN single point with electric field gradients (16 atoms, 168 k-points, spin-polarised): 74 s on 16 vCPUs (AMD EPYC)."]}}